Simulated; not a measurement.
{"formula": "CaAl2", "space_group": "Fd-3m", "property": "the elastic constants, and the bulk, shear and Young's moduli", "method": {"name": "small strains, starting from the crystal as relaxed in r²SCAN+rVV10", "program": "our DFT code", "run_in": "r²SCAN+rVV10", "as_run": ["Our DFT code strained the relaxed crystal, in r²SCAN+rVV10."], "in_general": "The cell is strained slightly along each independent direction, its atoms are relaxed, and the elastic constants are read from the stresses, in the ground state's own method and magnetic order. The moduli are Hill's means for a dense polycrystal at 0 K. They say how a perfect crystal gives at first, and nothing of when it yields or breaks. Our DFT code, VASP or ABINIT gives the forces and stresses, and our own scripts fit the constants to them. Outside our DFT code they also relax the atoms, and they correct VASP's stress for its cutoff."}, "notes": ["Our DFT code strained the relaxed crystal, in r²SCAN+rVV10."], "structure": {"origin_choice": 2, "cell": {"a": 7.966}, "sites": [["Ca", "8a", 0.125, 0.125, 0.125], ["Al", "16d", 0.5, 0.5, 0.5]], "relaxed_in": "r²SCAN+rVV10", "starting_structure": "a measured one from the Crystallography Open Database"}, "values": {"bulk_modulus_in_GPa": 62, "shear_modulus_in_GPa": 46, "Young's_modulus_in_GPa": 111}, "notes_on_the_results": {"notes": ["Elastic constants in GPa (atoms relaxed under strains of about 2%): C₁₁ = 125, C₁₂ = 30.0, C₄₄ = 45.5.", "A polycrystal, by Hill's mean: bulk modulus 61.8 GPa, shear modulus 46.3 GPa, Young's modulus 111 GPa, Poisson's ratio 0.20."]}, "run_times": {"this_calculation": ["Our DFT code, r²SCAN+rVV10 relaxation in a fixed cell for the elastic constants, 2 runs (6 atoms, 12×12×12 k-mesh): 13 s (3 steps) and 25 s (1 step) on 16 vCPUs."]}}